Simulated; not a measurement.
{"formula": "Y2Ru5SnB2", "space_group": "P4/mbm", "property": "Mössbauer parameters", "of": {"nucleus": "119Sn"}, "method": {"name": "r²SCAN", "program": "dft", "known_error": "In our tests its isomer shifts missed 27 measured ones by 0.12 mm/s on average, and its splittings were typically a quarter off, and too large for tin(II)."}, "notes": ["The parameters are for atoms at rest. Velocities are for the γ ray of 23.87 keV. The splitting has the sign of eQVzz, for the excited level's tabulated quadrupole moment Q of −132 mb (Stone, IAEA, INDC(NDS)-0833, 2021).", "The isomer shift is against CaSnO₃ or SnO₂, from the density at the nucleus by a straight line that is fitted to the measured shifts of 27 sites. How well it ranks similar crystals hasn't been tested.", "Spin–orbit coupling is left out, which can move the gradients at and beside Sn. In our tests it moved some heavy elements' by next to nothing, and Bi's in Bi₂Se₃ by over half."], "structure": {"cell": {"a": 9.682, "c": 3.126}, "sites": [["Y", "4g", 0.1762, 0.6762, 0], ["Ru", "2c", 0, 0.5, 0.5], ["Ru", "8j", 0.07, 0.2239, 0.5], ["Sn", "2a", 0, 0, 0], ["B", "4g", 0.3795, 0.8795, 0]], "relaxed_in": "r²SCAN", "starting_structure": "a calculated one from the Alexandria database"}, "values": {"sites": {"Sn": {"isomer_shift_mm_per_s": 1.35, "quadrupole_splitting_mm_per_s": -1.03, "Vzz_1e21_V_per_m2": 12.5, "asymmetry": 0, "Vzz_axis": "along c"}}}, "ground_state": {"method": "r²SCAN", "program": "dft", "energy_above_hull_meV_per_atom": 4, "magnetic_order": "none"}, "notes_on_the_results": {"notes": ["By Löwdin's projections, Sn's valence shell holds 1.22 s and 2.82 p electrons, of which the p orbital along the axis of Vzz holds 0.82 electrons, and the two across it 1.00 each on average. These counts move charge from anions to cations, so they compare only between sites with like neighbours, and to about 0.03 electron. In our tests an imbalance of under 0.2 electron followed the gradient poorly. In a few test crystals an s electron was worth about +3.6 mm/s of shift, and a p electron −0.4."]}, "run_times": {"this_property": ["r²SCAN single point with electric field gradients, 2 runs (20 atoms): 22 s (640 k-points) and 24 s (288 k-points) on 16 vCPUs (Intel Xeon).", "r²SCAN single point (20 atoms, 288 k-points): 37 s on 16 vCPUs (Intel Xeon).", "Together these used 22 vCPU-minutes."]}}